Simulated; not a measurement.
{"film": "amorphous CaMgSi₂O₆", "guest": "Bi", "charge": "+2", "method": "Plane-wave PAW DFT in our DFT code, at Γ, in fixed periodic cells with one added atom of the guest. Many starts were proposed by a learned potential, and r²SCAN found every structure here, with a cutoff of 330 eV, coarse grids and a held total spin. Energies are single points at those structures, with a free spin and the program's search for lower electronic states, in r²SCAN, r²SCAN+rVV10 and PBEsol at 570 eV, and in HSE06 and DD-PBE0 at 510 eV. (The cutoffs are smooth, and the program's warnings quote their upper ends, 10% higher.) Another method may prefer another site, spin or path than r²SCAN's. DD-PBE0 is PBE0 with 1/ε∞ of exact exchange, here 0.38. A full shell with a wide gap was tested for a magnetic state only in r²SCAN. There is no spin–orbit coupling, and no thermal or zero-point term. A cell's highest filled and lowest empty Kohn–Sham levels are given where they lie at the guest, shifted for its images, which can put them outside the gap.", "cells": "The film is modelled by 6 periodic cells, with no surface, which were chosen from 8 for a low energy, a wide gap and few dangling bonds. First the learned potential PET-MAD-S 1.6 quenched them from the melt at a median rate of about 70 K/ps, with springs to keep hot anions from pairing. r²SCAN, in an earlier build of our DFT code, then aged each by keeping whichever of over 100 local disturbances lowered it, and r²SCAN+rVV10 relaxed it to zero stress. This record uses 2 of them.", "check_against_measurements": "This film and charge haven't been checked. In the method's main check, which it missed, singly charged ions' barriers in SiO₂ and As₂Se₃ were about a quarter too low. Six looser comparisons were from 56% too low to 31% too high, and four disputed or doubtful measurements were missed by factors of 2 to 9.", "known_errors": "Cells' barriers scatter by a median 21% of their mean. A missed chain leaves a barrier too high, and a missed site too low. Searched twice as hard from another seed, 11 barriers under 2.8 eV moved by a mean of 7% (37% at worst). Higher ones are usually too high: 11 moved by a mean of 12% (39% at worst), mostly downwards. The RPA, at r²SCAN's structures, differed from 113 full shells' barriers by a mean of 4%, and VASP's r²SCAN from 14 barriers by 1%. In cells four times as large, 9 barriers at charge +1 moved by a mean of 1.4%, and 3 other saddles weren't found again. Real films have rarer and deeper traps, and other defects, than a few small cells do.", "film_alone": {"atoms_in_a_cell": {"Ca": 11, "Mg": 11, "O": 66, "Si": 22}, "density_g_per_cm3": 2.88, "r²SCAN_permittivity_at_Γ_as_a_median_of_three_cells": {"static": 7.91, "optical": 2.63}, "gap_at_Γ_eV": {"r²SCAN": 4.8, "r²SCAN+rVV10": 4.7, "PBEsol": 4.13, "HSE06": 5.9, "DD-PBE0": 7.95}}, "definitions": "A cell's barrier is the highest top on the lowest chain of hops found that takes the guest from its lowest site to a site at least 10 Å away, and counts from the lowest site. The search, in r²SCAN, pulled the guest from the low sites in many directions, ran elastic bands between some of them, converged the saddles that mattered, and relaxed to both sides of each. The other methods were run only at the first site and r²SCAN's one or two highest tops, so they can miss their own highest. It's that atom's own barrier, with no field and no other defect. The charge is the whole cell's, and the barrier has no correction for its images. The film's strain energy is that of its atoms as they stand, with the guest taken away, over the untouched film. Its lasting change compares the last site with the first, each emptied and relaxed. Two of the film's atoms count as bonded up to 0.33 Å over their covalent radii's sum, unless both are Si, Ge, B or P and they share two or more N, O or C neighbours. A bond is listed as broken or made only if their distance also changes by over 0.5 Å, and a metal's contacts with metals, Si or Ge aren't listed.", "this_charge's_mean_energy_over_the_stablest_at_mid-gap_eV": {"r²SCAN": 0.32, "HSE06": 0.65}, "mean_barrier_eV": {"r²SCAN": 3.45, "r²SCAN+rVV10": 3.43, "PBEsol": 3.11, "HSE06": 3.42, "DD-PBE0": 3.5}, "methods_spread_percent_of_r²SCAN's": 11, "methods_agree_on_the_cells'_order": true, "rates": {"about": "log₁₀ of the rate a second of such a move, from each method's mean barrier, with an assumed prefactor of 10¹³ a second, no field, and the film and the charge unchanged. An error of 0.2 eV is 1.5 powers of ten at 400 °C.", "100 °C": {"r²SCAN": -33.6, "r²SCAN+rVV10": -33.3, "PBEsol": -29.0, "HSE06": -33.2, "DD-PBE0": -34.3, "r²SCAN's_slowest_and_fastest_cells": [-40.5, -26.7]}, "400 °C": {"r²SCAN": -12.8, "r²SCAN+rVV10": -12.7, "PBEsol": -10.3, "HSE06": -12.6, "DD-PBE0": -13.2, "r²SCAN's_slowest_and_fastest_cells": [-16.7, -9.0]}}, "by_cell": {"cell 1": {"search": "6 paths that a learned potential proposed, 173 pulls and 5 bands met 101 sites and 31 converged saddles, in 8,842 force calls, of which the last 4,648 gained little or nothing.", "barrier_eV": {"r²SCAN": 2.94, "r²SCAN+rVV10": 2.95, "PBEsol": 2.67, "HSE06": 2.84, "DD-PBE0": 2.8}, "r²SCAN": {"lowest_site": {"film's_bonds_changed": {"broken": {"Ca–O": 3, "Mg–O": 2}, "made": {"Ca–O": 1, "Mg–O": 3}}, "neighbours_Å": "O 2.33, O 2.37, O 2.52, O 2.72", "guest's_Bader_charge_e": 1.41, "cell's_moment_μB": 1.0, "guest's_Hirshfeld_moment_μB": 0.66, "highest_filled_level": {"over_the_film's_valence_edge_eV": 1.73, "share_on_the_guest": 0.57}, "lowest_empty_level": {"over_the_film's_valence_edge_eV": 3.25, "share_on_the_guest": 0.56}, "film's_strain_energy_eV": 2.55, "atoms_within_3.6_Å_of_the_guest_xyz": "O 1.84 0.19 1.41; O -0.46 -1.77 -1.50; O -1.22 1.93 -1.07; O 1.35 -2.23 0.76; O -0.43 2.21 1.68; O -1.47 -0.66 2.61; Si 2.50 -1.31 1.51; Mg 2.12 2.13 1.21; Si -1.74 -1.38 -2.40; O 1.28 3.01 -0.41; Mg 1.15 -2.90 -1.11; Si -0.19 3.19 -1.01; O -3.25 0.42 0.88; Si -2.84 -0.81 1.80; O -1.50 0.11 -3.12; O 2.32 -0.73 -2.63; O -3.06 -1.06 -1.53"}, "highest_top": {"distance_from_the_lowest_site_Å": 5.7, "film's_bonds_changed_since_then": {"broken": {"Ca–O": 5, "Mg–O": 4}, "made": {"Ca–O": 3, "Mg–O": 2}}, "neighbours_Å": "O 2.18, O 2.21, O 2.60, O 2.62, Ca 3.45", "guest's_Bader_charge_e": 1.36, "cell's_moment_μB": 1.0, "guest's_Hirshfeld_moment_μB": 0.58, "highest_filled_level": {"over_the_film's_valence_edge_eV": 1.29, "share_on_the_guest": 0.49}, "lowest_empty_level": {"over_the_film's_valence_edge_eV": 2.73, "share_on_the_guest": 0.49}, "film's_strain_energy_eV": 3.74, "atoms_within_3.6_Å_of_the_guest_xyz": "O -1.42 1.18 -1.16; O -0.86 -2.02 0.23; O 2.25 -0.77 1.05; O 1.27 1.52 1.71; O 0.17 -0.65 2.69; Si 1.59 0.02 2.37; O 0.78 2.70 -0.96; Mg -1.14 0.04 -2.78; O 2.17 -1.39 -1.63; Si -0.81 2.69 -1.34; O -1.23 -1.92 -2.32; Si -1.01 -2.98 -1.11; Si 2.92 -1.62 -0.23; Mg -0.55 -2.63 2.05; Ca -3.22 0.28 1.22"}, "hops": [{"top_eV": 2.4, "neighbours_at_the_top_Å": "O 2.28, O 2.33, O 2.45, O 2.50", "next_site_eV": 0.59, "neighbours_there_Å": "O 2.38, O 2.38, O 2.52, O 2.58, Ca 3.48", "guest_moves_Å": 2.9, "film's_largest_move_Å": 3.7, "lesser_sites_passed": 4}, {"top_eV": 2.79, "neighbours_at_the_top_Å": "O 2.29, O 2.34, O 2.49, O 2.49, O 2.54", "next_site_eV": 2.35, "neighbours_there_Å": "O 2.28, O 2.30, O 2.32, O 2.60, Mg 2.76", "guest_moves_Å": 5.7, "film's_largest_move_Å": 1.2, "lesser_sites_passed": 6}, {"top_eV": 2.94, "neighbours_at_the_top_Å": "O 2.18, O 2.21, O 2.60, O 2.62, Ca 3.45", "next_site_eV": 0.09, "neighbours_there_Å": "O 2.23, O 2.33, O 2.67", "guest_moves_Å": 3.3, "film's_largest_move_Å": 3.5, "lesser_sites_passed": 1}, {"top_eV": 1.26, "neighbours_at_the_top_Å": "O 2.23, O 2.30", "next_site_eV": 1.07, "neighbours_there_Å": "O 2.24, O 2.26, O 2.69", "guest_moves_Å": 1.3, "film's_largest_move_Å": 2.5, "lesser_sites_passed": 2}, {"top_eV": 2.19, "neighbours_at_the_top_Å": "O 2.24, O 2.39, O 2.39, O 2.51", "next_site_eV": 1.86, "neighbours_there_Å": "O 2.28, O 2.30, O 2.35, O 2.56, Ca 3.09", "guest_moves_Å": 1.3, "film's_largest_move_Å": 2.9, "lesser_sites_passed": 1}, {"top_eV": 2.11, "neighbours_at_the_top_Å": "O 2.24, O 2.29, O 2.30, O 2.41, Ca 2.96", "next_site_eV": 0.17, "neighbours_there_Å": "O 2.27, O 2.27, O 2.69", "guest_moves_Å": 4.5, "film's_largest_move_Å": 3.5, "lesser_sites_passed": 6}], "film's_bonds_changed_at_the_end": {"broken": {"Ca–O": 6, "Mg–O": 5}, "made": {"Ca–O": 9, "Mg–O": 3}}, "lasting_change_in_the_film_eV": -0.35}}, "cell 2": {"search": "9 paths that a learned potential proposed, 201 pulls (25 of them drawing together atoms of the film that had lost a bond) and 13 bands met 161 sites and 54 converged saddles, in 13,579 force calls, of which the last 7,335 gained little or nothing.", "barrier_eV": {"r²SCAN": 3.96, "r²SCAN+rVV10": 3.91, "PBEsol": 3.55, "HSE06": 4.01, "DD-PBE0": 4.2}, "r²SCAN": {"lowest_site": {"film's_bonds_changed": {"broken": {"Ca–O": 2, "Mg–O": 6, "Si–O": 2}, "made": {"Ca–O": 3, "Mg–O": 8, "Si–O": 1}}, "neighbours_Å": "O 2.14, O 2.26, O 2.67, O 2.73", "guest's_Bader_charge_e": 1.42, "cell's_moment_μB": 1.0, "guest's_Hirshfeld_moment_μB": 0.65, "highest_filled_level": {"over_the_film's_valence_edge_eV": 1.71, "share_on_the_guest": 0.57}, "lowest_empty_level": {"over_the_film's_valence_edge_eV": 3.26, "share_on_the_guest": 0.55}, "film's_strain_energy_eV": 3.07, "atoms_within_3.6_Å_of_the_guest_xyz": "O 0.26 -1.36 1.63; O 2.20 0.51 -0.08; O -2.29 -1.37 -0.03; O -0.10 1.17 -2.47; O -2.50 0.92 1.41; O 1.51 1.58 2.12; O -0.45 -1.72 -2.54; Si -0.71 -0.18 -3.13; Si 2.75 1.43 1.11; Si -3.04 -0.57 1.14; O -0.36 3.34 -0.31; Mg -2.24 2.69 0.36; Mg 3.03 0.05 -1.84"}, "highest_top": {"distance_from_the_lowest_site_Å": 4.0, "film's_bonds_changed_since_then": {"broken": {"Ca–O": 4, "Mg–O": 4, "Si–O": 1}, "made": {"Ca–O": 2, "Mg–O": 7, "Si–O": 2}}, "neighbours_Å": "O 2.17, O 2.29, O 2.48, O 2.49", "guest's_Bader_charge_e": 1.39, "cell's_moment_μB": 1.0, "guest's_Hirshfeld_moment_μB": 0.68, "highest_filled_level": {"over_the_film's_valence_edge_eV": 1.04, "share_on_the_guest": 0.6}, "lowest_empty_level": {"over_the_film's_valence_edge_eV": 2.62, "share_on_the_guest": 0.6}, "film's_strain_energy_eV": 5.35, "atoms_within_3.6_Å_of_the_guest_xyz": "O -0.11 -0.02 -2.17; O -0.64 -1.29 1.79; O 0.64 0.87 2.23; O 0.37 2.29 -0.90; Si -0.06 1.60 -2.38; Si -0.08 -0.39 3.02; O 2.39 1.84 0.48; Mg -1.12 -3.02 0.88; O -2.79 -1.85 0.13; Si 2.21 1.50 2.08; O -1.36 2.97 1.17; O 2.87 -0.74 -2.01; Si 1.66 3.18 -0.28"}, "hops": [{"top_eV": 3.14, "neighbours_at_the_top_Å": "O 2.12, O 2.38, O 2.52, O 2.62, O 2.64, Mg 2.74", "next_site_eV": 2.26, "neighbours_there_Å": "O 2.23, O 2.24, O 2.35, O 2.68, Mg 2.92", "guest_moves_Å": 0.5, "film's_largest_move_Å": 4.0}, {"top_eV": 3.54, "neighbours_at_the_top_Å": "O 2.06, O 2.18, Mg 2.65, O 2.66", "next_site_eV": 0.07, "neighbours_there_Å": "O 2.22, O 2.36, O 2.39, O 2.50", "guest_moves_Å": 3.6, "film's_largest_move_Å": 2.3, "lesser_sites_passed": 2}, {"top_eV": 3.96, "neighbours_at_the_top_Å": "O 2.17, O 2.29, O 2.48, O 2.49", "next_site_eV": 2.08, "neighbours_there_Å": "O 2.09, O 2.23, O 2.43, Mg 2.95", "guest_moves_Å": 4.5, "film's_largest_move_Å": 1.6, "lesser_sites_passed": 3}, {"top_eV": 3.18, "neighbours_at_the_top_Å": "O 2.08, O 2.28, O 2.37, Mg 3.05", "next_site_eV": 1.68, "neighbours_there_Å": "O 2.09, O 2.27, O 2.45, O 2.69, Mg 3.01", "guest_moves_Å": 0.3, "film's_largest_move_Å": 1.3, "lesser_sites_passed": 2}, {"top_eV": 2.94, "neighbours_at_the_top_Å": "O 2.06, O 2.19, O 2.48", "next_site_eV": 0.52, "neighbours_there_Å": "O 2.15, O 2.22, Mg 3.11", "guest_moves_Å": 4.3, "film's_largest_move_Å": 1.7, "lesser_sites_passed": 4}, {"top_eV": 1.94, "neighbours_at_the_top_Å": "O 2.16, O 2.32, O 2.34, O 2.65, Ca 3.15", "next_site_eV": 1.38, "neighbours_there_Å": "O 2.19, O 2.29, O 2.46, O 2.54, O 2.71, Si 2.93, Ca 2.94", "guest_moves_Å": 2.5, "film's_largest_move_Å": 1.0}], "film's_bonds_changed_at_the_end": {"broken": {"Ca–O": 9, "Mg–O": 6, "Si–O": 1}, "made": {"Ca–O": 6, "Mg–O": 5, "Si–O": 1}}, "lasting_change_in_the_film_eV": -0.47}}}, "run_times": ["further relaxations at one charge, in r²SCAN at the searches' cutoff, in our DFT code, 2 runs (111 atoms): 95 to 98 s each on one H100.", "a stretch of the search for hops, in r²SCAN at the searches' cutoff, in our DFT code, 4 runs (111 atoms): 732 to 1,452 s each on one H100.", "searches for saddles and their ends with a learned potential, and not DFT, 4 runs (111 atoms): 219 to 422 s each on one shared H100.", "saddles from proposed paths, in r²SCAN at the searches' cutoff, in our DFT code, 2 runs (111 atoms): 175 to 414 s each on one H100.", "single points in r²SCAN, with the search for lower states, in our DFT code, 8 runs (110 to 111 atoms): 106 to 740 s each on 8 vCPUs (AMD EPYC 9755).", "single points in r²SCAN, then r²SCAN+rVV10, then PBEsol, with the search for lower states, in our DFT code, 5 runs (111 atoms): 222 to 343 s each on 8 vCPUs (AMD EPYC 9755).", "single points in HSE06, then DD-PBE0, with the search for lower states, in our DFT code, 5 runs (111 atoms): 22 to 33 s each on one H100.", "relaxations of the film with the guest taken out, in r²SCAN at the searches' cutoff, in our DFT code, 2 runs (110 atoms): 240 to 325 s each on 4 vCPUs (AMD EPYC 9755)."]}